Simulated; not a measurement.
{"formula": "C26H38Cl2N2O4Ru2", "space_group": "P-1", "property": "orbital make-up of the electronic states", "method": {"name": "r²SCAN+rVV10, with Löwdin's projections of the states", "program": "our DFT code", "known_error": "In our tests on 61 crystals, our DFT code and VASP agreed within 0.05 eV on a centre and 1 point on a share nine times in ten, but another choice of orbitals often changes a share by 10 to 60% of itself, and typically moves a centre by 0.1 eV, or by 0.3 for an early metal's d and 0.7 for a metal's p."}, "notes": ["Our DFT code projects the states on free atoms' orbitals, made orthogonal by Löwdin's method, and our own script averages over energy, so counts and shares are approximate.", "A shell's centre is the mean energy of the middle 80% of its filled states, over all its element's atoms, and its marks are the means around their 10% and 90% points. Its count includes its share of the bonds, so a formally empty shell has one too.", "What a shell has below the lowest energy that is counted, as in the 2s bands of N, O and F, is left out, so its count can be short.", "Energies are from the valence-band top, and states are counted down to −12 eV. A shell may have gaps between its marks, so its centre is a mean and needn't be a level. Weight in a distant band can pull a mark far out, and the centre too.", "The shares of the highest filled and the lowest empty state are means over any states that are degenerate with them. Those within 0.3 eV can differ, since a flatter band nearby can outweigh that state.", "The rest of the states lies in shells that aren't named, such as most elements' outer s, or in no orbital, as between the atoms. Most metals' empty p shells aren't projected on, so their neighbours' counts and shares take in part of that weight.", "The remaining notes are on the crystal's structure and ground state.", "In a crystal of molecules, the gap in r²SCAN+rVV10 was typically 35 to 45% narrower than by G₀W₀ in our tests."], "structure": {"cell": {"a": 8.332, "b": 9.388, "c": 10.225, "alpha": 71.55, "beta": 71.08, "gamma": 64.92}, "sites": [["N", "2i", 0.0521, 0.4818, 0.0492], ["H", "2i", 0.0374, 0.4615, 0.3547], ["H", "2i", 0.043, 0.0898, 0.315], ["H", "2i", 0.1115, 0.9821, 0.0854], ["H", "2i", 0.1199, 0.1241, 0.4413], ["H", "2i", 0.194, 0.029, 0.8111], ["H", "2i", 0.2133, 0.9322, 0.3988], ["H", "2i", 0.253, 0.5306, 0.5396], ["H", "2i", 0.2393, 0.4981, 0.7229], ["H", "2i", 0.3044, 0.2915, 0.4348], ["H", "2i", 0.3488, 0.4714, 0.2439], ["H", "2i", 0.3561, 0.0424, 0.1547], ["H", "2i", 0.3715, 0.1979, 0.732], ["H", "2i", 0.3778, 0.0949, 0.5366], ["H", "2i", 0.423, 0.0927, 0.2774], ["H", "2i", 0.4515, 0.4329, 0.6065], ["H", "2i", 0.4303, 0.8262, -0.0075], ["H", "2i", 0.4967, 0.7555, 0.1563], ["H", "2i", 0.4709, 0.3835, 0.9407], ["H", "2i", 0.521, 0.21, 0.4741], ["Ru", "2i", 0.0671, 0.6812, 0.0863], ["C", "2i", 0.0523, 0.5771, 0.3063], ["C", "2i", 0.0777, 0.1367, 0.7885], ["C", "2i", 0.0971, 0.8702, 0.1502], ["C", "2i", 0.1052, 0.2829, 0.7077], ["C", "2i", 0.1396, 0.3263, 0.0836], ["C", "2i", 0.1618, 0.0615, 0.3554], ["C", "2i", 0.2306, 0.5814, 0.2429], ["C", "2i", 0.2537, 0.7279, 0.1635], ["C", "2i", 0.2962, 0.2827, 0.6512], ["C", "2i", 0.3076, 0.1092, 0.2385], ["C", "2i", 0.3093, 0.4457, 0.6294], ["C", "2i", 0.3805, 0.2153, 0.5164], ["C", "2i", 0.438, 0.7316, 0.0876], ["O", "2i", 0.1359, 0.2226, 0.0299], ["O", "2i", 0.2408, 0.2796, 0.1784], ["Cl", "2i", 0.2633, 0.7048, 0.8504]], "relaxed_in": "r²SCAN+rVV10", "starting_structure": "a measured one from the Crystallography Open Database"}, "values": {"filled_shells": {"N 2p": {"electrons_per_atom": 3.4, "centre_eV": -5.59, "lower_mark_eV": -9.6, "upper_mark_eV": -0.8}, "H 1s": {"electrons_per_atom": 0.6, "centre_eV": -5.93, "lower_mark_eV": -9.5, "upper_mark_eV": -3.9}, "Ru 4d": {"electrons_per_atom": 6.6, "centre_eV": -2.32, "lower_mark_eV": -6.2, "upper_mark_eV": -0.8}, "C 2p": {"electrons_per_atom": 2.7, "centre_eV": -5.93, "lower_mark_eV": -9.1, "upper_mark_eV": -3.5}, "O 2p": {"electrons_per_atom": 4.3, "centre_eV": -5.36, "lower_mark_eV": -9.1, "upper_mark_eV": -2.6}, "Cl 3p": {"electrons_per_atom": 5.6, "centre_eV": -2.38, "lower_mark_eV": -3.8, "upper_mark_eV": -1.0}}, "shares_within_0.3_eV_of_the_valence_band_top_percent": {"N 2p": 31, "Ru 4d": 25, "O 2p": 20, "C 2p": 15, "Cl 3p": 6, "H 1s": 1, "the rest": 2}, "shares_within_0.3_eV_of_the_conduction_band_bottom_percent": {"Ru 4d": 52, "C 2p": 28, "Cl 3p": 6, "O 2p": 5, "H 1s": 2, "N 2p": 1, "the rest": 6}, "shares_of_the_highest_filled_state_percent": {"N 2p": 31, "Ru 4d": 25, "O 2p": 21, "C 2p": 15, "Cl 3p": 6, "H 1s": 1, "the rest": 2}, "shares_of_the_lowest_empty_state_percent": {"Ru 4d": 50, "C 2p": 28, "O 2p": 6, "Cl 3p": 6, "H 1s": 3, "the rest": 7}}, "ground_state": {"method": "r²SCAN+rVV10", "program": "our DFT code", "energy_above_hull_meV_per_atom": 161, "magnetic_order": "none"}, "run_times": {"this_property": ["Our DFT code, r²SCAN+rVV10 single point with density of states (74 atoms, 36 k-points, 336-point k-mesh for the density of states): 3.4 min on 16 vCPUs (AMD EPYC)."]}}